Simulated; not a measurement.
{"formula": "La2ZrN2S2", "space_group": "I4/mmm", "property": "Bader charges", "method": {"name": "r²SCAN, with Bader's analysis of the density", "program": "our DFT code", "known_error": "In our tests on over 100 crystals, our DFT code's and VASP's mean charges of an element differed by 0.01 e in the median, and by about 0.3 e at most, in perchlorates, where our DFT code's match a calculation with all the electrons."}, "notes": ["A Bader charge is not an oxidation state: in a salt it's usually smaller, and in an alloy it also counts how the atoms share the space.", "Our own script averages the atoms' charges, and gives any maximum of the density on a bond between two like atoms of a non-metal or metalloid to those atoms."], "structure": {"cell": {"a": 4.272, "c": 14.745}, "sites": [["La", "4e", 0, 0, 0.3808], ["Zr", "2a", 0, 0, 0], ["N", "4c", 0, 0.5, 0], ["S", "4e", 0, 0, 0.1778]], "relaxed_in": "r²SCAN", "starting_structure": "a calculated one from the Alexandria database"}, "values": {"mean_charges_e": {"La": 1.94, "Zr": 2.3, "N": -1.77, "S": -1.32}, "mean_basin_volumes_Å3": {"La": 20.0, "Zr": 10.5, "N": 14.1, "S": 27.9}}, "ground_state": {"method": "r²SCAN", "program": "our DFT code", "energy_above_hull_meV_per_atom": 29, "magnetic_order": "none"}, "notes_on_the_results": {"notes": ["The remaining notes are on the crystal's structure and ground state.", "At its size, the gap in r²SCAN is typically 20 to 40% too narrow, by our tests, and can be under half the real one."]}, "run_times": {"this_property": ["Our DFT code, r²SCAN single point with Bader charges (7 atoms, 288 k-points): 11 s on 4 vCPUs (AMD EPYC)."]}}